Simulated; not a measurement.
{"material": "amorphous SiO₂/largely crystalline HfO₂ with an oxide layer of 75% Ba and 25% Rb", "family": "dipole layers between amorphous silica and largely crystalline hafnia", "design": {"dopant": "Ba", "codopant": "Rb", "share": 25}, "added_cations_1e14_per_cm2": {"Ba": 5.44, "Rb": 1.81}, "method": "Learned potentials made this structure. NEP89 quenched the two films, and PET-MAD relaxed them, and then, with every mass set to 25 u, melted the middle of the stack at 5000 K, held it at 3200 K for 4.5 ps, cooled it to 1400 K in 9 ps and then to 100 K, and relaxed it. r²SCAN at 500 eV (PAW, Γ point, dipole correction) then relaxed it for up to 12 steps, towards 0.12 eV/Å. Atoms tagged 0 stayed where the potentials put them, and those tagged 2 moved as one body. The undoped stacks' and crystalline oxides' values were calculated beforehand in the DFT code, with the same PAW files. A threshold shift is the vacuum step of a blank, which is the same stack with a layer of HfO₂, less this stack's.", "check_against_measurements": "This method missed its check: for six elements, differences between mean shifts were 0.32 V off, where 0.25 was allowed and predicting no change gives 0.44. That supports a large change's direction, and not its size. The other quantities are unchecked. No measured shift was compared for Ba. No measured shift was compared for Rb.", "limits": "There is no silicon channel, gate metal or fixed charge, and the layer was put at the interface by hand. The potentials have no explicit long-range electrostatics. PET-MAD's energies favour large dipoles more than r²SCAN's do, so it probably exaggerates differences between layers. The slab's free faces can set its gap. The melt's height is fixed by an assumed volume for each oxide, which the added thickness mostly repeats.", "note": "This is one small glass. Its step scatters from glass to glass by 0.6 to 1.2 V, depending on the layer, so only the mean of many is a prediction. A state's shares are as the DFT code divides it among the atoms, and another division would give other shares.", "zero_of_the_shifts": "The blank only adds HfO₂ to HfO₂, which should shift nothing, yet its vacuum step lies 0.26 ± 0.05 V from that of the stack with no layer, for an unknown cause. So the zero of these shifts is unsure by about that much, and those from the blank were mostly more negative than the measured ones.", "threshold_shift_of_all_cells_V": {"mean": -1.419, "standard_error": 0.091, "cells": 123, "mean_from_the_stack_with_no_layer": -1.155}, "r2SCAN": {"vacuum_step_hafnia_less_silica_eV": -0.075, "slab_gap_eV": 4.129, "highest_filled_state_shares": {"Si": 0.0, "O": 0.95, "Hf": 0.05, "Ba": 0.0, "Rb": 0.0}, "lowest_empty_state_shares": {"Si": 0.17, "O": 0.68, "Hf": 0.02, "Ba": 0.09, "Rb": 0.03}, "threshold_shift_V": -1.405, "largest_force_left_eV_per_angstrom": 0.099, "dopants": {"Ba": {"effective_coordination_number": 5.16, "oxygen_bond_angstrom": 2.681, "share_of_its_oxygens_on_Si": 0.27, "share_of_its_oxygens_on_Hf": 0.73}, "Rb": {"effective_coordination_number": 6.48, "oxygen_bond_angstrom": 2.906, "share_of_its_oxygens_on_Si": 0.71, "share_of_its_oxygens_on_Hf": 0.36}}, "Si_O_Si_bridges": 45, "oxygens_on_one_Si": 6, "O_O_bonds": 0}, "structure_from_the_learned_potentials": {"cell_angstrom": [10.5, 10.5, 30.0], "elements": "Si O Si O O O O O O Si O O Si O O O Si O O O Si O O O Si O O O O O Si O Si Si Si Si Si Si O O O O O Si Si O O O Si O O Si O Si Si O O Si O Si O O O O Si O O O O O Si O O Hf O O O O O O O O Hf Hf O Hf O O Hf O O O O O O O O O Hf Hf Hf Hf Hf Hf Hf O Hf O O O O O Hf Hf Hf Hf O O O Hf O O O Hf O O O Hf O O O O O Hf Hf O O O O Hf O Hf O O O O Ba O Ba Ba O Ba Ba Rb Ba O O O Rb", "tags": "001010011000010001111111000001010000111000110110110101100110010001101110211221221112112121212112221212111221111211212211222211222212122112121221111111111111111", "positions_angstrom": [[4.132, 8.754, 6.072], [2.688, 8.373, 5.371], [8.956, 10.165, 12.801], [7.721, 10.191, 6.434], [8.227, 8.8, 12.231], [3.812, 10.216, 6.68], [1.936, 1.716, 6.191], [4.301, 2.481, 10.458], [3.729, 9.027, 12.346], [5.612, 3.394, 6.784], [0.353, 2.418, 8.281], [10.269, 0.332, 6.787], [8.254, 7.881, 8.608], [9.576, 2.604, 10.438], [8.756, 3.938, 8.043], [3.432, 5.638, 8.491], [9.342, 2.672, 8.874], [2.22, 0.856, 10.921], [5.552, 7.656, 11.132], [6.892, 2.72, 10.685], [4.339, 8.754, 10.902], [5.496, 4.934, 10.632], [8.803, 3.478, 12.552], [1.399, 6.405, 10.14], [0.407, 1.832, 6.742], [3.043, 1.366, 8.46], [9.001, 9.326, 8.591], [4.945, 4.82, 6.361], [0.233, 7.231, 5.692], [9.96, 6.836, 11.95], [9.237, 6.753, 6.13], [3.383, 7.995, 9.872], [8.638, 3.799, 6.416], [2.546, 6.866, 9.116], [3.883, 5.871, 6.936], [1.753, 7.31, 6.218], [0.882, 6.087, 11.644], [7.471, 2.474, 12.183], [4.641, 0.051, 14.414], [9.83, 2.774, 5.915], [2.514, 5.866, 6.04], [5.71, 3.415, 8.388], [0.71, 2.191, 12.559], [1.253, 0.669, 12.23], [7.04, 8.724, 6.214], [4.979, 5.782, 13.073], [10.402, 10.301, 12.0], [8.46, 1.379, 8.396], [5.593, 3.426, 10.0], [7.986, 0.946, 12.355], [4.424, 7.41, 6.96], [8.46, 7.322, 11.63], [5.634, 8.903, 5.41], [5.775, 6.131, 11.76], [10.216, 3.194, 11.78], [9.16, 6.843, 7.753], [8.917, 5.226, 5.703], [3.543, 1.066, 9.986], [8.109, 7.289, 10.066], [3.354, 1.25, 6.892], [6.888, 8.104, 7.736], [1.885, 6.205, 12.845], [7.098, 3.296, 6.119], [4.581, 2.198, 6.38], [8.854, 0.055, 7.546], [2.112, 0.183, 13.491], [6.546, 3.09, 13.335], [1.863, 7.658, 7.837], [7.398, 6.218, 12.255], [4.535, 10.266, 10.209], [3.434, 9.704, 13.816], [8.114, 7.74, 5.468], [9.057, 1.628, 24.575], [6.437, 1.966, 19.042], [7.781, 5.205, 21.019], [6.248, 1.626, 24.625], [9.058, 5.131, 24.573], [8.223, 8.638, 20.885], [1.318, 3.377, 22.814], [3.813, 8.627, 24.576], [5.088, 9.152, 19.473], [0.408, 7.165, 19.82], [1.643, 8.532, 19.076], [10.352, 10.375, 24.202], [5.77, 6.026, 17.43], [3.74, 3.212, 20.495], [3.808, 1.633, 24.571], [5.206, 3.809, 19.351], [7.685, 1.628, 23.102], [5.045, 1.506, 20.451], [3.849, 6.876, 22.617], [2.693, 10.453, 18.863], [9.064, 8.629, 24.576], [0.626, 4.978, 17.458], [9.584, 3.518, 15.139], [3.805, 5.131, 24.577], [6.247, 5.126, 24.627], [3.843, 3.384, 22.616], [7.523, 5.346, 17.384], [5.102, 6.877, 24.202], [7.944, 4.37, 14.494], [2.436, 5.129, 23.1], [8.872, 3.484, 20.479], [9.051, 6.774, 20.436], [1.474, 5.352, 19.301], [6.568, 3.378, 22.813], [10.355, 6.878, 24.198], [7.865, 3.549, 18.699], [5.375, 1.552, 17.5], [7.736, 1.726, 20.98], [0.66, 1.671, 17.297], [9.094, 3.376, 22.619], [0.658, 3.403, 16.308], [1.287, 1.422, 19.212], [7.685, 5.128, 23.102], [3.949, 10.268, 20.509], [9.097, 10.376, 22.618], [0.998, 5.128, 24.624], [8.286, 6.686, 18.647], [8.895, 0.045, 20.377], [0.998, 1.626, 24.629], [6.254, 8.629, 24.628], [6.571, 10.377, 22.81], [5.097, 3.378, 24.2], [2.61, 8.763, 20.963], [7.855, 0.424, 18.731], [6.573, 6.879, 22.816], [5.105, 10.376, 24.2], [1.321, 10.378, 22.814], [3.848, 10.374, 22.619], [10.279, 4.854, 20.312], [9.098, 6.879, 22.616], [2.313, 3.286, 18.938], [2.44, 8.629, 23.102], [2.434, 1.628, 23.103], [2.502, 1.563, 20.957], [2.755, 4.996, 20.902], [1.324, 6.879, 22.808], [6.904, 3.808, 16.004], [10.348, 3.376, 24.202], [10.155, 1.906, 20.227], [7.689, 8.628, 23.103], [1.004, 8.626, 24.625], [0.123, 10.037, 19.441], [0.566, 4.485, 11.485], [9.064, 10.077, 14.372], [3.272, 3.929, 12.934], [8.196, 6.033, 15.535], [4.386, 3.892, 16.856], [1.36, 6.872, 15.371], [2.244, 3.82, 15.291], [5.106, 6.682, 20.045], [9.637, 9.994, 16.836], [6.141, 7.791, 14.535], [4.262, 9.722, 16.971], [2.717, 6.798, 18.643], [3.096, 8.544, 14.867], [1.171, 8.67, 17.175], [6.866, 1.139, 15.253]]}, "structure_after_r2SCAN": {"cell_angstrom": [10.5, 10.5, 30.0], "elements": "Si O Si O O O O O O Si O O Si O O O Si O O O Si O O O Si O O O O O Si O Si Si Si Si Si Si O O O O O Si Si O O O Si O O Si O Si Si O O Si O Si O O O O Si O O O O O Si O O Hf O O O O O O O O Hf Hf O Hf O O Hf O O O O O O O O O Hf Hf Hf Hf Hf Hf Hf O Hf O O O O O Hf Hf Hf Hf O O O Hf O O O Hf O O O Hf O O O O O Hf Hf O O O O Hf O Hf O O O O Ba O Ba Ba O Ba Ba Rb Ba O O O Rb", "tags": "001010011000010001111111000001010000111000110110110101100110010001101110211221221112112121212112221212111221111211212211222211222212122112121221111111111111111", "positions_angstrom": [[4.132, 8.754, 6.072], [2.688, 8.373, 5.371], [8.802, 10.272, 12.723], [7.721, 10.191, 6.434], [8.101, 8.888, 12.155], [3.812, 10.216, 6.68], [1.936, 1.716, 6.191], [4.254, 2.526, 10.453], [3.708, 9.113, 12.386], [5.612, 3.394, 6.784], [0.353, 2.418, 8.281], [10.269, 0.332, 6.787], [8.254, 7.881, 8.608], [9.598, 2.752, 10.424], [8.756, 3.938, 8.043], [3.432, 5.638, 8.491], [9.342, 2.672, 8.874], [2.133, 0.928, 10.897], [5.488, 7.69, 11.18], [6.87, 2.796, 10.629], [4.276, 8.794, 10.939], [5.434, 4.992, 10.644], [8.664, 3.55, 12.537], [1.371, 6.355, 10.096], [0.407, 1.832, 6.742], [3.043, 1.366, 8.46], [9.001, 9.326, 8.591], [4.945, 4.82, 6.361], [0.233, 7.231, 5.692], [9.954, 7.033, 11.904], [9.237, 6.753, 6.13], [3.335, 7.998, 9.915], [8.638, 3.799, 6.416], [2.546, 6.866, 9.116], [3.883, 5.871, 6.936], [1.753, 7.31, 6.218], [0.859, 6.227, 11.641], [7.351, 2.57, 12.168], [4.368, 0.378, 14.328], [9.83, 2.774, 5.915], [2.514, 5.866, 6.04], [5.71, 3.415, 8.388], [0.61, 2.274, 12.554], [1.089, 0.751, 12.152], [7.04, 8.724, 6.214], [5.114, 5.801, 13.177], [10.213, 10.441, 11.86], [8.46, 1.379, 8.396], [5.543, 3.474, 10.002], [7.806, 1.024, 12.312], [4.424, 7.41, 6.96], [8.422, 7.413, 11.611], [5.634, 8.903, 5.41], [5.761, 6.173, 11.782], [10.106, 3.321, 11.832], [9.16, 6.843, 7.753], [8.917, 5.226, 5.703], [3.492, 1.111, 10.007], [8.059, 7.29, 10.052], [3.354, 1.25, 6.892], [6.888, 8.104, 7.736], [1.907, 6.47, 12.776], [7.098, 3.296, 6.119], [4.581, 2.198, 6.38], [8.854, 0.055, 7.546], [1.851, 0.134, 13.408], [6.337, 3.204, 13.218], [1.863, 7.658, 7.837], [7.404, 6.265, 12.238], [4.461, 10.294, 10.223], [3.272, 9.86, 13.79], [8.114, 7.74, 5.468], [8.502, 2.264, 24.468], [5.904, 2.588, 18.953], [7.236, 5.837, 20.896], [5.693, 2.262, 24.519], [8.503, 5.767, 24.466], [7.693, 9.256, 20.752], [0.763, 4.013, 22.707], [3.258, 9.263, 24.47], [4.585, 9.752, 19.43], [-0.115, 7.777, 19.69], [1.15, 9.127, 18.981], [9.797, 11.011, 24.095], [5.373, 6.639, 17.272], [3.184, 3.835, 20.396], [3.253, 2.269, 24.464], [4.672, 4.445, 19.279], [7.13, 2.264, 22.996], [4.489, 2.13, 20.331], [3.294, 7.512, 22.51], [2.187, 11.065, 18.763], [8.509, 9.265, 24.469], [0.166, 5.585, 17.304], [9.104, 3.983, 15.088], [3.25, 5.767, 24.47], [5.692, 5.762, 24.52], [3.288, 4.02, 22.51], [7.098, 5.892, 17.228], [4.547, 7.513, 24.095], [7.465, 4.808, 14.339], [1.882, 5.765, 22.994], [8.338, 4.11, 20.384], [8.518, 7.393, 20.31], [0.942, 5.969, 19.188], [6.013, 4.014, 22.706], [9.8, 7.514, 24.091], [7.348, 4.147, 18.577], [4.861, 2.181, 17.395], [7.18, 2.355, 20.861], [0.127, 2.241, 17.227], [8.539, 4.012, 22.512], [0.19, 3.951, 16.227], [0.754, 2.011, 19.139], [7.13, 5.764, 22.995], [3.419, 10.89, 20.421], [8.542, 11.012, 22.511], [0.443, 5.764, 24.517], [7.858, 7.256, 18.48], [8.358, 0.669, 20.267], [0.443, 2.262, 24.523], [5.699, 9.265, 24.521], [6.016, 11.013, 22.703], [4.542, 4.014, 24.093], [2.065, 9.394, 20.854], [7.328, 1.036, 18.616], [6.018, 7.515, 22.709], [4.55, 11.012, 24.094], [0.766, 11.014, 22.707], [3.293, 11.01, 22.512], [9.743, 5.47, 20.185], [8.543, 7.515, 22.509], [1.776, 3.891, 18.831], [1.885, 9.265, 22.995], [1.879, 2.264, 22.996], [1.955, 2.185, 20.859], [2.204, 5.618, 20.79], [0.769, 7.515, 22.701], [6.369, 4.35, 15.833], [9.793, 4.012, 24.096], [9.612, 2.513, 20.132], [7.134, 9.264, 22.996], [0.449, 9.262, 24.518], [-0.401, 10.638, 19.33], [0.468, 4.636, 11.701], [8.938, 10.176, 14.288], [3.124, 4.132, 13.031], [7.821, 6.47, 15.376], [3.889, 4.578, 16.818], [0.913, 7.445, 15.266], [1.791, 4.271, 15.188], [4.601, 7.262, 19.989], [9.2, 10.551, 16.774], [5.926, 8.23, 14.47], [3.834, 10.234, 16.95], [2.223, 7.399, 18.551], [2.999, 8.738, 14.899], [0.757, 9.277, 17.044], [6.52, 1.565, 15.325]]}, "run_times": ["melt and quench of 2 cells with the learned potential PET-MAD, 64 runs (159 atoms): 1,761 to 6,635 s each on 4 vCPUs (AMD EPYC, Intel Xeon).", "r²SCAN relaxation, 123 runs (159 atoms): 126 to 4,817 s each on 16 vCPUs (AMD EPYC, Intel Xeon).", "HSE06 single point, 4 runs (159 atoms): 655 to 1,001 s each on 16 vCPUs (Intel Xeon)."]}